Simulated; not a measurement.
{"formula": "La2Fe2Ge2C", "space_group": "C2/m", "property": "magnetic moments under pressure", "method": {"name": "r²SCAN, from cells of slightly less and more volume with the shape and atoms relaxed, at 0 K", "program": "dft", "known_error": "In our tests of r²SCAN on three strongly magnetic metals, the net moment's fall with pressure was within 12% of the measured one in two of them, but three times too small in YFe₂, and in 29 crystals whose d ln m/d ln V was 1 or more, another meta-GGA found no magnetic order in half, and typically differed by a factor of two in the rest."}, "notes": ["The remaining notes are on the crystal's structure and ground state.", "r²SCAN puts the magnetic metals Cr, Fe and Co too low in energy beside many of their compounds, so one that has been made can seem unstable, most of all where that element is among its competing phases.", "r²SCAN can give a metal moments that are too large, or that the real one lacks, and can choose the wrong order."], "caution": "The crystal's structure or ground state is in some doubt; see the notes after the results.", "structure": {"cell": {"a": 11.406, "b": 4.158, "c": 7.27, "beta": 129.23}, "sites": [["La", "4i", 0.4445, 0, 0.7059], ["Fe", "4i", 0.1886, 0, 0.087], ["Ge", "4i", 0.1782, 0, 0.737], ["C", "2a", 0, 0, 0]], "relaxed_in": "r²SCAN", "starting_structure": "a calculated one from the Alexandria database"}, "values": {"log_moment_slope_with_log_volume": 0.99, "hydrostatic_bulk_modulus_GPa": 77.7}, "ground_state": {"method": "r²SCAN", "program": "dft", "energy_above_hull_meV_per_atom": 7, "magnetic_order": "antiferromagnetic"}, "notes_on_the_results": {"notes": ["With 2% less and more volume (steps of 0.02 in ln V), and the shape and atoms relaxed, in the same magnetic order, the pressure changes by +1.61 and −1.50 GPa, which is a bulk modulus of 77.7 GPa. Each 1% of volume changes a by 0.31%, b by 0.16% and c by 0.25%, and the angles too.", "The integral of the spin density's size, which is 0.79 μB per atom, changes by −2.06% when squeezed and by +1.92% when stretched, so d ln m/d ln V is 0.99.", "The remaining notes are on the crystal's structure and ground state.", "In its magnetic order, a distortion strains the crystal by up to 0.5% and shifts atoms by up to 0.03 Å, which is averaged out in the structure that is given."]}, "run_times": {"this_property": ["r²SCAN relaxation in a fixed cell, 11 runs (14 atoms, 320 k-points, spin-polarised): from 48 s (3 steps) to 4.9 min (4 steps) on 16 vCPUs, summing to 22 min."]}}